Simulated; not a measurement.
{"formula": "KNaTe", "space_group": "Pnma", "property": "effective masses", "method": {"name": "r²SCAN+rVV10 without spin–orbit coupling or phonons, as the bare bands' conductivity masses, averaged over each edge's carriers at 300 K", "program": "The DFT code and BoltzTraP2 26.3.1", "known_error": "In our tests against HSE06 with spin–orbit coupling, r²SCAN's mean masses were 8% off for the electrons of 12 semiconductors and 13% off for the holes of nine, which were mostly too light."}, "notes": ["A carrier's mass is the harmonic mean over directions.", "The distance to the next band is the least at one k-point, among the states within 0.1 eV of the edge.", "Spin–orbit coupling on its heavy atoms can change the masses markedly.", "The remaining notes are on the crystal's structure and ground state.", "The gap in r²SCAN+rVV10 is typically 20 to 30% too narrow, by our tests.", "With spin–orbit coupling a gap in r²SCAN+rVV10 is usually too narrow, so it needn't be nearer the real one than the gap without."], "values": {"electron_mass_mₑ": 0.25, "electron_masses_by_direction_mₑ": {"along c": 0.23, "along a": 0.25, "along b": 0.26}, "electron_density_of_states_mass_mₑ": 0.24, "effective_density_of_conduction_states_at_300_K_per_cm3": 2.9e+18, "conduction_bottom_at": "Γ", "distance_to_the_next_conduction_band_eV": 0.9, "hole_mass_mₑ": 1.5, "hole_masses_by_direction_mₑ": {"along a": 0.83, "along c": 2.2, "along b": 3.2}, "hole_density_of_states_mass_mₑ": 1.8, "effective_density_of_valence_states_at_300_K_per_cm3": 6e+19, "valence_top_at": "Γ", "distance_to_the_next_valence_band_eV": 0.0}, "structure": {"cell": {"a": 8.491, "b": 5.106, "c": 9.186}, "sites": [["K", "4c", 0.0113, 0.25, 0.1892], ["Na", "4c", 0.1473, 0.25, 0.5747], ["Te", "4c", 0.2767, 0.25, 0.8952]], "relaxed_in": "r²SCAN+rVV10", "starting_structure": "a measured one from the Crystallography Open Database"}, "ground_state": {"method": "r²SCAN+rVV10", "program": "dft", "energy_above_hull_meV_per_atom": 0, "magnetic_order": "none"}, "notes_on_the_results": {"notes": ["The remaining notes are on the crystal's structure and ground state.", "An estimate puts this formula's other structure higher. It rests on a stored DFT result in the DFT code's r²SCAN, shifted by a fit to the scale of the DFT code's r²SCAN+rVV10. Only the shift depends on a structure that a learned potential relaxed."]}, "run_times": {"this_property": ["r²SCAN+rVV10 single point with band energies, 6 runs (12 atoms, 24 k-points): from 15 s (bands at 36 k-points) to 32 s (bands at 320 k-points) on 16 vCPUs, summing to 2.5 min.", "BoltzTraP2, band interpolation and Boltzmann transport (12 atoms, 7 bands, 417 irreducible k-points): 9 s on 4 vCPUs (Intel Xeon).", "Together these used 41 vCPU-minutes."]}}